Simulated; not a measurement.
{"formula": "ZrV2", "space_group": "Fd-3m", "property": "sound speeds, the Debye temperature, and rough estimates of the thermal conductivity", "method": {"name": "Christoffel's equation for sound, starting from the crystal as relaxed in BLYP", "program": "dft", "run_in": "BLYP", "by_quantity": ["Debye temperature, longitudinal speed of sound, transverse speed of sound: BLYP, from the elastic constants"], "in_general": "The elastic constants, from strained cells in the ground state's own method, give the speeds and the Debye temperature. Cahill's model gives the conductivity of a glass, and Slack's formula a rough one for the crystal, with no scattering calculated and the anharmonicity guessed from Poisson's ratio. In our test on 51 measured crystals, with r²SCAN's elastic constants, Slack's was typically off by a factor of 2.6, either way. The ground state's own program gives the stresses. Our own scripts fit the elastic constants to them, and apply the published formulas."}, "values": {"longitudinal_sound_speed_of_a_polycrystal_in_km/s": 4.77, "shear_sound_speed_of_a_polycrystal_in_km/s": 1.13, "Debye_mean_of_the_sound_speeds_in_km/s": 1.28, "highest_sound_speed_in_any_direction_in_km/s": 4.86, "lowest_sound_speed_in_any_direction_in_km/s": 0.98, "acoustic_impedance_of_a_polycrystal_in_MRayl": 29.9, "Debye_temperature_from_the_elastic_constants_in_K": 148, "least_lattice_thermal_conductivity_at_300_K_by_Cahill's_model_in_W/(m_K)": 0.54, "lattice_thermal_conductivity_at_300_K_by_Slack's_formula_in_W/(m_K)": null}, "structure": {"origin_choice": 2, "cell": {"a": 7.426}, "sites": [["Zr", "8a", 0.125, 0.125, 0.125], ["V", "16d", 0.5, 0.5, 0.5]], "relaxed_in": "BLYP", "starting_structure": "a measured one from the Crystallography Open Database"}, "notes_on_the_results": {"notes": ["Sound, from the elastic constants by the DFT code's BLYP: in a polycrystal 4.77 km/s lengthwise and 1.13 in shear, from a bulk modulus of 132 GPa, a shear modulus of 7.9 GPa and a density of 6.26 g/cm³. Its acoustic impedance is 29.9 MRayl.", "The three waves' speeds in km/s are 4.86, 0.98 and 0.98 along a. Over all directions they range from 0.98 to 4.86.", "Debye temperature: 148 K, from a mean speed of 1.28 km/s, which is over the single crystal's directions and weights the slowest waves most.", "Cahill's model gives 0.54 W/(m K) at 300 K for the conductivity that its lattice would have as a glass, which is roughly the least that it could have.", "In BLYP it is a metal, whose electrons carry and scatter heat, so Slack's estimate is left out."]}, "run_times": {"this_calculation": ["BLYP relaxation in a fixed cell for the elastic constants, 2 runs (6 atoms, 13×13×13 k-mesh, 3 steps): 12 to 18 s each on 16 vCPUs (AMD EPYC)."]}}